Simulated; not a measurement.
{"formula": "LaBr3", "space_group": "P6_3/m", "property": "the gap in a hybrid whose share of exact exchange follows the crystal's screening", "method": {"name": "a dielectric-dependent hybrid, starting from the crystal as relaxed in r²SCAN+rVV10", "program": "dft", "run_in": "DD-r²SCANH with spin–orbit coupling", "in_general": "DD-r²SCANH is r²SCAN with a share 1/ε∞ of exact exchange at every range. Elements beyond Ni bring spin–orbit coupling, except beside some lanthanides. Zero-point motion, narrowing wide gaps by up to 1 eV, is omitted. Allowing for both, over 39 solids (Riemelmoser et al., 2026, Nat. Commun. 17, 8323) its mean error was 0.1 eV for gaps under 4.5 eV and 0.4 above. HSE06 rivals it only below 2 eV. The DFT code gives the permittivity and the levels, and our own scripts find the band edges among them.", "caveats": ["This hybrid has no fitted number, but its authors chose r²SCAN as its base by agreement with measured band gaps, and this crystal may have been among those compared."]}, "caution": "Some of these results are doubtful; see the notes after them.", "structure": {"cell": {"a": 7.964, "c": 4.509}, "sites": [["La", "2c", "1/3", "2/3", 0.25], ["Br", "6h", 0.3841, 0.086, 0.25]], "relaxed_in": "r²SCAN+rVV10", "starting_structure": "a measured one from the Crystallography Open Database"}, "values": {"band_gap_by_DD-r²SCANH_in_eV": 5.37, "excess_of_the_least_direct_gap_over_the_band_gap_by_DD-r²SCANH_in_eV": 0, "electronic_permittivity_by_r²SCAN": 4.2}, "notes_on_the_results": {"notes": ["The DFT code calculated the crystal as relaxed in r²SCAN+rVV10, with no atom moved, in the dielectric-dependent hybrid DD-r²SCANH, which here is r²SCAN with 23.8% exact exchange at every range.", "That share is the inverse of the electronic permittivity, which by perturbation theory in r²SCAN is 4.20, the mean of the principal values 4.08, 4.08 and 4.45.", "Band gap in DD-r²SCANH, with spin–orbit coupling: 5.37 eV, direct, at Γ. Without the coupling the band gap is 5.58 eV.", "This crystal may have f levels at a band edge. None of the solids behind this hybrid's stated error does, so its error here may be larger."]}, "run_times": {"this_calculation": ["r²SCAN DFPT permittivity and Born charges with their ground state (8 atoms, 45 k-points, 45-point k-mesh for the density and further k-points of its own for the field's response): 24 s on 4 vCPUs (Intel Xeon Platinum 8488C).", "r²SCAN-based global hybrid single point with band energies (8 atoms, 36 k-points, bands at 3 k-points): 33 s on 16 vCPUs (AMD EPYC).", "r²SCAN+SOC single point with band energies (8 atoms, 45 k-points, with a search for the band edges over many further k-points): 6 s on 16 vCPUs (AMD EPYC).", "r²SCAN-based global hybrid+SOC single point with band energies (8 atoms, 36 k-points, bands at 1 k-point): 3.2 min on 16 vCPUs (AMD EPYC).", "Together these used 64 vCPU-minutes."]}}